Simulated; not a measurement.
{"formula": "BaGeF6", "space_group": "Fm-3m", "property": "band gap under pressure", "method": {"name": "r²SCAN, from cells of slightly less and more volume with the shape and atoms relaxed, at 0 K", "program": "dft", "known_error": "In our tests of r²SCAN on nine mostly stiff crystals without moments, the gap's dE/d ln V was on average 1.0 eV from the measured one and its dE/dP 7 meV per GPa, though a soft crystal's error per GPa can be many times that."}, "notes": ["The remaining notes are on the crystal's structure and ground state.", "The gap of a halide in r²SCAN is typically 25 to 35% too narrow, by our tests."], "structure": {"cell": {"a": 8.776}, "sites": [["Ba", "4a", 0, 0, 0], ["Ge", "4b", 0.5, 0.5, 0.5], ["F", "24e", 0.2948, 0, 0]], "relaxed_in": "r²SCAN", "starting_structure": "a calculated one from the Alexandria database"}, "values": {"gap_slope_with_pressure_meV_per_GPa": 94.4, "gap_slope_with_log_volume_eV": -4.34, "least_direct_gap_slope_with_log_volume_eV": -4.34, "hydrostatic_bulk_modulus_GPa": 46.0}, "ground_state": {"method": "r²SCAN", "program": "dft", "energy_above_hull_meV_per_atom": 81, "band_gap_eV": 7.33, "magnetic_order": "none"}, "notes_on_the_results": {"notes": ["With 2% less and more volume (steps of 0.02 in ln V), and the shape and atoms relaxed, the pressure changes by +0.98 and −0.86 GPa, which is a bulk modulus of 46.0 GPa.", "The r²SCAN gap changes by +88 meV when squeezed and by −86 meV when stretched, so dE/d ln V is −4.34 eV and dE/dP is 94.4 meV per GPa.", "The gap stays direct, so the least direct gap has nearly the same slope.", "The remaining notes are on the crystal's structure and ground state.", "The crystal lies 81 meV per atom above another structure of this formula, a measured one (COD 1010206) in space group R-3m."]}, "run_times": {"this_property": ["r²SCAN relaxation in a fixed cell, 3 runs (8 atoms, 6×6×6 k-mesh): from 11 s (1 step) to 17 s (3 steps) on 4 vCPUs (Intel Xeon), summing to 41 s.", "r²SCAN single point with band energies, 3 runs (8 atoms, 4×4×4 k-mesh, bands at 22 k-points): 9 s each on 4 vCPUs (Intel Xeon), summing to 27 s.", "Together these used 4.5 vCPU-minutes."]}}